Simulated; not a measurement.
{"formula": "Ba3Ca7", "space_group": "C2/m", "property": "electric field gradients and quadrupole couplings", "method": {"name": "r²SCAN", "program": "dft", "known_error": "In our tests on 74 crystals, none a known magnet or with a U, 83 quadrupole couplings lay typically 10% from the measured ones, but small ones can be far off, and in four salts with nearly degenerate d orbitals Fe's Mössbauer splittings were mostly 1.6 to 3 times too large."}, "caution": "Some of these results are doubtful; see the notes after them.", "values": {"sites": null}, "structure": {"cell": {"a": 23.663, "b": 4.666, "c": 9.089, "beta": 101.65}, "sites": [["Ba", "2a", 0, 0, 0], ["Ba", "4i", 0.199, 0, 0.6131], ["Ca", "2c", 0, 0, 0.5], ["Ca", "4i", 0.1926, 0, 0.0834], ["Ca", "4i", 0.4052, 0, 0.2068], ["Ca", "4i", 0.4006, 0, 0.6961]], "relaxed_in": "r²SCAN", "starting_structure": "a calculated one from the Alexandria database"}, "ground_state": {"method": "r²SCAN", "program": "dft", "energy_above_hull_meV_per_atom": 31, "magnetic_order": "antiferromagnetic"}, "notes_on_the_results": {"notes": ["The run for the nuclei lost most of the crystal's weak moments, so its values aren't those of the magnetic state.", "The gradients are for atoms at rest. Vzz is the tensor's principal value of largest size, in 10²¹ V/m², and η its asymmetry. C_Q is the size of eQVzz/h, for ¹³⁷Ba, which has spin 3/2 and Q = +236 mb (Stone, IAEA, INDC(NDS)-0833, 2021). A site's number counts its element's sites in the structure's order. None is given as a value, since a gradient at Ba didn't settle.", "The gradient at Ba1 didn't settle, since its Vzz of about +1.19 changes by 1.34 on a coarser mesh of k-points.", "The gradient at Ba2 didn't settle, since its Vzz of about +2.17 changes by 1.43 on a coarser mesh of k-points.", "Vzz at other sites: Ca1 +0.49, Ca2 −0.71, Ca3 +1.30, Ca4 −1.28. Vzz at Ca1, Ca2 and Ca3 is unsure, since it changes much with the k-points.", "At another element's site that isn't called unsure, a coarser mesh of k-points may change the gradient by up to a quarter, or by 0.04 × 10²¹ V/m² where it is small.", "The remaining notes are on the crystal's structure and ground state.", "The crystal's relaxation moved far from the starting structure.", "Only some starts reach its moments, and DFT often gives such a metal moments that the real one lacks, so this one's may not be real."]}, "run_times": {"this_property": ["r²SCAN single point with electric field gradients (20 atoms, 196 k-points, spin-polarised): 5.0 min on 32 vCPUs (AMD EPYC).", "r²SCAN single point with electric field gradients (20 atoms, 108 k-points, spin-polarised): 19 min on 16 vCPUs (AMD EPYC).", "Together these used 7.7 vCPU-hours."]}}